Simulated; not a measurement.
{"formula": "CdCO3", "space_group": "R-3c", "property": "relaxed structure and ground state", "method": {"name": "r²SCAN0", "program": "dft", "in_general": "The crystal is relaxed with density functional theory in a plane-wave PAW code, using r²SCAN0, a hybrid of r²SCAN with a quarter of exact exchange, with spin. DFT starts from a learned potential's guess (PET-MAD or PET-OMat) where that lies near the starting structure, and from the starting structure too where the guess goes far. A few collinear magnetic orders are tried wherever a moment survives, and the relaxation keeps the starting symmetry unless such an order lowers it. All this is at 0 K, for perfectly ordered crystals, without zero-point energy, spin–orbit coupling, a Hubbard U or long-range dispersion forces. Here r²SCAN relaxes each crystal first and searches its magnetic orders. r²SCAN0 then relaxes it again on a coarser k-mesh, and its energy is corrected to the usual mesh by the change that r²SCAN shows between the two. In HSE06, where we tested it, that leaves an error of about 2 meV per atom in an insulator, and up to 20 in a metal. Where both functionals give a crystal no moments and a gap of over 0.15 eV, and r²SCAN shows that the coarser mesh displaces its structure, that is corrected in the same way."}, "values": {"volume_Å3_per_atom": 11.33, "density_g_per_cm3": 5.06, "formation_energy_eV_per_atom": -1.54, "band_gap_eV": 5.97, "least_direct_gap_eV": 6.86, "magnetic_order": "none"}, "structure": {"cell": {"a": 4.91, "c": 16.274}, "sites": [["Cd", "6b", 0, 0, 0], ["C", "6a", 0, 0, 0.25], ["O", "18e", 0.2597, 0, 0.25]], "relaxed_in": "r²SCAN0", "starting_structure": "a measured one from the Crystallography Open Database", "before_relaxation": {"space_group": "R-3c", "cell": {"a": 4.92, "c": 16.298}, "sites": [["Cd", "6b", 0, 0, 0], ["C", "6a", 0, 0, 0.25], ["O", "18e", 0.2614, 0, 0.25]]}}, "measured": ["Measured at an unlisted temperature: a = 4.920 Å and c = 16.298 Å (American Mineralogist 46, 1283, 1961; COD 9000100). The relaxed volume is 0.6% smaller. In the measured cell, the relaxed fractional coordinates put every atom within 0.01 Å of its measured place."], "notes_on_the_results": {"notes": ["Relaxed CdCO₃: space group R-3c, 10 atoms in the primitive cell, 11.33 Å³ per atom, 5.06 g/cm³", "Neighbours: Cd has 6 O at 2.29 Å [CdO₆ octahedron]. C has 3 O at 1.27 Å. O has 1 C at 1.27 Å and 2 Cd at 2.29 Å. The shortest Cd–Cd distance is 3.92 Å.", "Formation energy: −1.540 eV per atom, from hcp Cd (space group P6_3/mmc), graphite (space group P6_3/mmc) and O₂ molecules.", "Magnetism: no moments.", "r²SCAN had relaxed the crystal to 11.50 Å³ per atom.", "Band gap (r²SCAN0): 5.97 eV, indirect, from the zone-boundary point k = (0, 0.5, 1) to Γ. The least direct gap is 6.86 eV, at Γ. On this structure r²SCAN's gap is 3.55 eV, and its least direct gap is 4.50 eV. Here k is in the reciprocal axes of the conventional cell."]}, "run_times": {"this_calculation": ["r²SCAN single point, 4 runs (10 atoms): from 2 s (25 k-points) to 12 s (108 k-points, spin-polarised) on 4 vCPUs (AMD EPYC), summing to 26 s.", "r²SCAN relaxation (10 atoms, 108 k-points, 5 steps): 13 s on 4 vCPUs (AMD EPYC).", "r²SCAN0 relaxation (10 atoms, 25 k-points, 4 steps): 18 s on 16 vCPUs (AMD EPYC).", "r²SCAN single point with band energies, 3 runs (10 atoms, 108 k-points): from 4 s (bands at 19 k-points) to 8 s (bands at 90 k-points) on 4 vCPUs (AMD EPYC), summing to 17 s.", "r²SCAN0 single point (10 atoms, 4×4×4 k-mesh): 6 s on 16 vCPUs (AMD EPYC).", "Together these used 10 vCPU-minutes."]}}